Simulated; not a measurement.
{"formula": "ZrTiN2", "space_group": "P4/mmm", "property": "barrier to an atom's migration", "of": {"atom": "N", "mechanism": "vacancy", "path": "the easiest that leads in all three directions"}, "method": {"name": "r²SCAN in a supercell, on paths from nudged elastic bands in the learned potential PET-MAD", "program": "Our DFT code, with UPET 0.3.1 and ASE 3.30 for the paths"}, "notes": ["The barrier is the least energy, above the lowest form of one isolated vacancy, at which the hops that were found join into one network in three directions. The energy to make the vacancy, its binding to other defects, and zero-point motion are left out.", "The supercell has 64 atoms and repeats every 8.9 Å, with the crystal's lattice held. The vacancy is neutral, since the crystal is a metal.", "The potential's own values and the size corrections come from structures that the learned potential PET-MAD relaxed and DFT didn't. The potential was trained on r²SCAN.", "Each energy has its own size correction, for the strain between the defect and its periodic copies, which the potential finds in a cell of 320 atoms.", "An element's sites are numbered in the order in which the structure lists them.", "Fixed settings of the search for hops, unless a run says otherwise: BFGS relaxes the defect's forms to 0.015 eV/Å or for 150 steps, whichever comes first. A band starts with 5 to 9 images between its ends, and has springs of 1 eV/Å² and the improved tangent. FIRE moves it to 0.3 eV/Å or for 25 steps, and then, with its top image climbing and looser limits for the others, to 0.04 eV/Å or for 80 steps. A band that passes a resting place is split there. A top image that hasn't settled is then moved on its own, by BFGS. A hop is given up if its ends relax to other places, if over 0.12 eV/Å is left on its top image, or if an atom jumps over 2.2 Å between images. In a larger cell BFGS relaxes each form and saddle to 0.01 eV/Å or for 110 steps, with a saddle kept from moving along its band. Any band still running 120 minutes into the search is stopped, and so is any relaxation at 180 minutes.", "Fixed settings of DFT's correction of a hop: it takes up to 10 quasi-Newton steps, which start from the potential's force constants and move no atom over 0.2 Å. They end once the next is predicted to change the energy by under 0.02 eV, or 0.06 after the last that is allowed, and that change is added. A saddle whose first forces reach 0.15 eV/Å (rms) is also tested by a step off it, if any step is left."], "caution": "Some of these results are doubtful; see the notes after them.", "values": {"barrier_in_all_three_directions_eV": 3.45, "hops_calculated_in_DFT": [{"between": "N1 and N2", "length_Å": 3.14, "direction": "along ⟨111⟩", "saddle_above_the_lowest_form_eV": 3.45}], "neighbours_of_the_moving_atom": {"at_the_limiting_saddle": "1 Ti at 1.83 Å and 2 Zr at 1.99 to 2.15 Å", "nearest_other_atom_there": "Ti at 2.23 Å", "nearest_Ti_there_had_they_not_moved": "1.50 Å", "nearest_Ti_when_it_is_on_its_lattice_site": "2 at 2.21 Å"}, "size_correction_in_the_barrier_eV": -0.12, "by_the_learned_potential_alone": {"barrier_in_all_three_directions_eV": 3.35, "energies_along_the_limiting_hop_without_size_correction_eV": [0.0, 1.13, 2.81, 3.47, 2.95, 1.26, 0.15], "limiting_hop_bows_by_Å": 0.1}}, "structure": {"cell": {"a": 3.141, "c": 4.427}, "sites": [["Zr", "1a", 0, 0, 0], ["Ti", "1d", 0.5, 0.5, 0.5], ["N", "1b", 0, 0, 0.5], ["N", "1c", 0.5, 0.5, 0]], "relaxed_in": "r²SCAN", "starting_structure": "an ordered model of a disordered alloy, made by putting other elements into a structure from the Materials Project or the Crystallography Open Database and relaxing it with the learned potential PET-OMat"}, "ground_state": {"method": "r²SCAN", "program": "our DFT code", "energy_above_hull_meV_per_atom": 87, "magnetic_order": "none"}, "repeats": [{"of": "a search for hops corrected by DFT", "report": ["Barrier for N by vacancies, with the same supercell, vacancy and saddle calculated again in VASP: 3.44 eV. The barrier includes the same −0.12 eV for the cell's size, from structures that the potential relaxed and DFT didn't.", "Only the lowest vacancy and the limiting saddle were repeated. The hops, and any correction for the cell's size, come from structures that the potential relaxed and DFT didn't."]}], "notes_on_the_results": {"notes": ["As the potential relaxes it, without DFT, the vacancy is lowest at N1. It is 0.17 eV higher at N2.", "On the potential's vacancy and saddle, r²SCAN found forces of 0.13 eV/Å (rms). Relaxing them in r²SCAN moved atoms by up to 0.51 Å. That took 1 step for the vacancy and 6 steps for the saddle.", "The easiest path, which crosses the crystal in the ab plane, takes 1.44 eV, by a calculation that rests partly on structures which only the potential relaxed.", "The potential's own barrier is rough, as any over 3 eV is, since a potential learns few cells that are so squeezed.", "In the supercell the potential has 1.69 eV for the saddle that limits its own easiest path, and on the same structures, with no atom moved, a second potential, PET-OMat, has 1.47 eV.", "The search follows a limited number of forms and hops, and can miss a lower path. Of 7 candidate hops, 3 were followed to a saddle.", "The remaining notes are on the crystal's structure and ground state.", "Another structure of this formula, one from the Materials Project in space group R-3m, lies 27 meV per atom below the crystal."]}, "run_times": {"this_property": ["The learned potential PET-MAD, relaxations and nudged elastic bands for a vacancy's hops (63 atoms, at least 3 paths, minima and saddles relaxed again with 319 atoms): 2.4 min on 16 vCPUs (Intel Xeon).", "The learned potential PET-MAD, finite-difference Hessian to precondition DFT's steps, 2 runs (63 atoms): 50 to 56 s each on 4 vCPUs (AMD EPYC).", "Our DFT code, r²SCAN single point, 9 runs (63 atoms, 75 k-points): 16 s to 1.9 min each on 16 vCPUs (AMD EPYC), summing to 13 min.", "Together these used 4.1 vCPU-hours."]}}